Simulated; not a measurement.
{"formula": "CaMg3In4", "space_group": "P4/mmm", "property": "relaxed structure and formation energy", "method": {"name": "r²SCAN", "program": "dft", "known_error": "On alloys and other crystals with few anions or none in our tests, it missed measured formation enthalpies by 0.05 eV per atom and volumes by 1.5% on average. Its competing phases and elements may have used any of our builds. Put on one zero, their energies agreed within 0.13 meV per atom in nine of ten, but about one magnetic run in fifty ended in another state."}, "notes": ["A learned potential took the relaxation's first steps, and DFT finished it. No distortion of lower symmetry was looked for, except any that an order of spins or orbitals brings, so the crystal may be unstable against one.", "The hull is built from a list of measured and predicted phases of these elements, in the same method. Most of those were relaxed by a learned potential and then loosely by DFT, which in a few left the potential's cell as it was.", "The states at the Fermi level are averaged over about 0.1 eV.", "A label such as Mg1 counts that element's sites, in the structure's order.", "The formation energy is relative to fcc Ca, hcp Mg and tetragonal In.", "Our list of phases has no other structure of this formula, so none was compared."], "values": {"formation_energy_eV_per_atom": -0.252, "energy_above_hull_meV_per_atom": 53, "cohesive_energy_eV_per_atom": 2.35, "band_gap_eV": 0.0, "states_at_fermi_level_per_eV_per_atom": 0.35, "unenhanced_sommerfeld_coefficient_mJ_per_K2_per_mol_of_atoms": 0.82, "density_g_per_cm3": 4.96, "volume_Å3_per_atom": 23.96, "magnetic_order": "none", "dimensions_of_bonding": 3, "is_polar": false, "nearest_neighbours_Å": {"Mg–In": 3.07, "Ca–In": 3.24}, "neighbours": {"Ca": "8 In at 3.24 Å and 4 Mg at 3.50 Å", "Mg1": "8 In at 3.07 Å and 4 Mg at 3.50 Å", "Mg2": "8 In at 3.24 Å and 4 Ca at 3.50 Å", "Mg3": "8 In at 3.07 Å and 4 Mg at 3.50 Å", "In": "6 Mg (4 at 3.07 and 2 at 3.24 Å), 2 Ca at 3.24 Å and 4 In at 3.50 Å"}, "lowest_mixture_of_other_formulas": [{"formula": "CaIn2", "space_group": "P6_3/mmc", "share_of_atoms": 0.375, "formation_energy_eV_per_atom": -0.594, "structure_is_from": "the Materials Project"}, {"formula": "Mg2In", "space_group": "P-62m", "share_of_atoms": 0.375, "formation_energy_eV_per_atom": -0.13, "structure_is_from": "the Materials Project"}, {"formula": "MgIn", "space_group": "P4/mmm", "share_of_atoms": 0.25, "formation_energy_eV_per_atom": -0.136, "structure_is_from": "the Materials Project"}], "energy_above_that_mixture_meV_per_atom": 53}, "structure": {"cell": {"a": 4.957, "c": 7.802}, "sites": [["Ca", "1a", 0, 0, 0], ["Mg", "1b", 0, 0, 0.5], ["Mg", "1c", 0.5, 0.5, 0], ["Mg", "1d", 0.5, 0.5, 0.5], ["In", "4i", 0, 0.5, 0.267]], "relaxed_in": "r²SCAN", "before_relaxation": {"source": "a calculated one from the Alexandria database", "space_group": "P4/mmm", "cell": {"a": 5.104, "c": 7.582}, "sites": [["Ca", "1a", 0, 0, 0], ["Mg", "1b", 0, 0, 0.5], ["Mg", "1c", 0.5, 0.5, 0], ["Mg", "1d", 0.5, 0.5, 0.5], ["In", "4i", 0, 0.5, 0.2667]]}}, "notes_on_the_results": {"notes": ["No moments survive from a start with parallel spins."]}, "run_times": {"relaxation_and_ground_state": ["The learned potential PET-MAD, first guess at the structure, which DFT may not use (8 atoms): 10 s on 4 vCPUs (AMD EPYC).", "r²SCAN single point, 4 runs (8 atoms): from 7 s (245 k-points, light settings) to 15 s (490 k-points) on 4 vCPUs (AMD EPYC), summing to 47 s.", "r²SCAN relaxation (8 atoms, 192 k-points, 4 steps): 14 s on 4 vCPUs (AMD EPYC).", "r²SCAN relaxation (8 atoms, 490 k-points, 5 steps): 9 s on 16 vCPUs (AMD EPYC).", "r²SCAN single point with band energies (8 atoms, 256 k-points, bands at 144 k-points): 7 s on 16 vCPUs (AMD EPYC).", "Together these used 9.0 vCPU-minutes."]}}